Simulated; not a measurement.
{"formula": "Pr3IrO7", "space_group": "Cmcm", "property": "altermagnetism and spin splitting", "method": {"name": "r²SCAN", "program": "our DFT code", "known_error": "Its classing of a given order agreed with a second analysis for all 137 antiferromagnets in our tests, so it is as sure as the calculated order and structure."}, "notes": ["These values belong to the calculated collinear order, which may well not be the real one, and another order would have others.", "The class leaves out the moments of the 4f electrons that are held in the core, and so holds only while those have no order of their own.", "The values leave out spin–orbit coupling.", "The remaining notes are on the crystal's structure and ground state.", "A real form can lie above another if it is made at high pressure or temperature. DFT can also misrank two forms, as r²SCAN puts rutile above anatase, and hcp Co above bcc.", "Pr is calculated as trivalent, with its 4f electrons held in the core, so their moment and levels are left out. Its PAW file is pslibrary's, regenerated with an added f projector that was set by agreement with VASP.", "Pr's filled 4f level can really lie above the anions' bands, and narrow the gap greatly.", "The ground state's values with spin–orbit coupling are our DFT code's without it, plus the changes that VASP finds in r²SCAN, since our DFT code can't add it with our PAW files that hold 4f electrons in the core.", "The magnetic orders were compared without spin–orbit coupling, which is strong on Ir, and can change which is lowest.", "r²SCAN can choose the wrong magnetic order, or give one to a crystal that really has none."], "caution": "The crystal's structure or ground state is in some doubt; see the notes after the results.", "structure": {"cell": {"a": 11.129, "b": 7.445, "c": 7.567}, "sites": [["Pr", "4a", 0, 0, 0], ["Pr", "8g", 0.2204, 0.3112, 0.25], ["Ir", "4b", 0, 0.5, 0], ["O", "4c", 0, 0.4098, 0.25], ["O", "8g", 0.131, 0.0278, 0.25], ["O", "16h", 0.1254, 0.3184, 0.541]], "relaxed_in": "r²SCAN", "starting_structure": "a calculated one from the Materials Project"}, "values": {"is_altermagnet_without_4f_moments": false, "largest_spin_moment_within_a_sphere_without_4f_moments_μB": 0.83, "best_other_order_less_best_altermagnet_meV_per_magnetic_atom": -3.2}, "ground_state": {"method": "r²SCAN", "program": "our DFT code", "energy_above_hull_meV_per_atom": 6, "magnetic_order_without_4f_moments": "antiferromagnetic"}, "notes_on_the_results": {"notes": ["In the calculated order, spins are opposed in all of the Ir–Ir pairs at 3.78 Å. The real crystal's pattern can be another.", "It isn't an altermagnet, since a translation takes one spin's atoms to the other's, which makes the two spins' bands the same at every k-point. Of the orders that were searched, the best altermagnet lies 3.2 meV per Ir higher. That compares the best order of each sort on the structure and k-points of the search's rougher runs, and so leaves out what each gains by relaxing.", "The remaining notes are on the crystal's structure and ground state.", "The crystal lies 6 meV per atom above another structure of this formula, one built by analogy with a form of Pr₃MoO₇, in space group P2_12_12_1.", "The ground state's band edges weren't searched for again with spin–orbit coupling, so its gap with that may be too wide.", "Without a U, the gap in r²SCAN of a compound with moments on an open d shell can be several times too narrow.", "By the formula's charges, its Ir has four 5d electrons, and in an octahedron spin–orbit coupling usually leaves such an ion with no moment (J = 0). So the real crystal may well have no moments on Ir, and no order of them. In our tests K₂OsBr₆ and Ba₂YIrO₆ kept their moments even with the coupling, though both are really non-magnetic (Warzanowski et al., doi:10.1103/PhysRevB.108.125120, 2023; and Hammerath et al., arXiv:1707.06027, 2017)."]}}